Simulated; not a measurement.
{"formula": "NaPdNp2S4", "space_group": "Cmcm", "property": "Bader charges", "method": {"name": "r²SCAN, with Bader's analysis of the density", "program": "our DFT code", "known_error": "In our tests on over 100 crystals, our DFT code's and VASP's mean charges of an element differed by 0.01 e in the median, and by about 0.3 e at most, in perchlorates, where our DFT code's match a calculation with all the electrons."}, "notes": ["Sites are numbered by element in the order of the structure's list, and are given only where an element's atoms differ by 0.05 e or more.", "A Bader charge is not an oxidation state: in a salt it's usually smaller, and in an alloy it also counts how the atoms share the space.", "Our own script averages the atoms' charges, and gives any maximum of the density on a bond between two like atoms of a non-metal or metalloid to those atoms.", "Electrons between the atoms, as in an electride, count as an atom's unless the density has a maximum there.", "The values leave out spin–orbit coupling.", "The remaining notes are on the crystal's structure and ground state.", "A partly filled 5f shell has several states in r²SCAN, and a calculation can end in one that is up to 0.1 eV per atom above the lowest, with another gap and another ranking of the magnetic orders. In our tests, r²SCAN's volumes for metals with moments on uranium, plutonium or americium ran from 6% too small to 15% too large.", "The ground state's moments on neptunium are the spins alone, without the orbital moments that spin–orbit coupling brings. The real moments on neptunium, and their order, may be quite different, and in many such metals they vanish.", "DFT can miss strong correlation in the 5f bands of neptunium, so the real states at the Fermi level may be quite different.", "r²SCAN can give a metal moments that are too large, or that the real one lacks, and can choose the wrong order."], "values": {"mean_charges_e": {"Na": 0.89, "Pd": -0.06, "Np": 1.88, "S": -1.15}, "charges_of_unlike_sites_e": {"S1": -1.28, "S2": -1.02, "S3": -1.15}, "mean_basin_volumes_Å3": {"Na": 10.6, "Pd": 19.8, "Np": 19.9, "S": 28.3}}, "structure": {"cell": {"a": 4.016, "b": 13.215, "c": 13.818}, "sites": [["Na", "4c", 0, 0.1123, 0.25], ["Pd", "4c", 0, 0.8403, 0.25], ["Np", "8f", 0, 0.3665, 0.069], ["S", "4a", 0, 0, 0], ["S", "4c", 0, 0.448, 0.25], ["S", "8f", 0, 0.2712, 0.6089]], "relaxed_in": "r²SCAN", "starting_structure": "a calculated one from the Alexandria database"}, "ground_state": {"method": "r²SCAN", "program": "our DFT code", "energy_above_hull_meV_per_atom": 56, "magnetic_order": "ferromagnetic"}, "run_times": {"this_property": ["Our DFT code, r²SCAN single point with Bader charges (16 atoms, 288 k-points, spin-polarised): 11 min on 16 vCPUs (Intel Xeon)."]}}